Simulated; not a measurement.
{"formula": "Ti3O3N2", "space_group": "Cm", "property": "Pockels effect", "method": {"name": "r²SCAN perturbation theory for χ⁽²⁾, the Raman tensors, the Born charges and the vibrations at Γ, in a clamped cell at 0 K and at low optical frequency", "program": "The DFT code, with our own scripts for combining those by Veithen, Gonze and Ghosez's formula", "known_error": "In our tests on ten bulk crystals with gaps over 1.5 eV in r²SCAN, a main entry was typically 16% from the measured one and 0.6 to 1.3 times it, but three or four times off against films of AlN and GaN, and other entries were rougher."}, "notes": ["r is in Voigt's notation, with x, y and z along a, b and c. Symmetry gives the entries that aren't listed, and all change sign in the inverted crystal.", "Each largest value is over all polarisations of the light and directions of the field. The field's sense, which isn't given, is the one that makes r positive, and its parts' signs follow that.", "A field E changes the refractive index n by −n³rE/2.", "The electrons' and the ions' parts are given for the six largest entries only.", "The remaining notes are on the crystal's structure and ground state.", "The gap in r²SCAN is typically 20 to 30% too narrow, by our tests."], "values": {"largest_r_pm_per_V": 6.57, "largest_n3r_pm_per_V": 148, "largest_n3r_over_the_permittivity_along_the_field_pm_per_V": 4.75, "of_the_largest_r": {"light_polarised": "at θ = 84° from z and φ = 45° from x", "field": "at θ = 76° from z and φ = 56° from x", "electrons_part_pm_per_V": 1.61, "ions_part_pm_per_V": 4.96, "clamped_permittivity_along_the_field": 36.3, "vibrations_that_give_most": [{"frequency_cm-1": 408, "part_pm_per_V": 2.36, "kinetic_energy": "45% on N, 37% on O and 18% on Ti"}]}, "of_the_largest_n3r": {"light_polarised": "at θ = 83° from z and φ = 56° from x", "field": "at θ = 72° from z and φ = 57° from x", "refractive_index": 2.871, "r_pm_per_V": 6.26, "electrons_part_pm_per_V": 1.51, "ions_part_pm_per_V": 4.75, "vibrations_that_give_most": [{"frequency_cm-1": 408, "part_pm_per_V": 2.2, "kinetic_energy": "45% on N, 37% on O and 18% on Ti"}]}, "of_the_largest_n3r_over_the_permittivity": {"light_polarised": "at θ = 83° from z and φ = 56° from x", "field": "at θ = 84° from z and φ = 27° from x", "refractive_index": 2.866, "r_pm_per_V": 5.34, "electrons_part_pm_per_V": 1.42, "ions_part_pm_per_V": 3.92, "clamped_permittivity_along_the_field": 26.4, "vibrations_that_give_most": [{"frequency_cm-1": 408, "part_pm_per_V": 1.26, "kinetic_energy": "45% on N, 37% on O and 18% on Ti"}, {"frequency_cm-1": 425, "part_pm_per_V": 0.86, "kinetic_energy": "48% on N, 27% on Ti and 25% on O"}]}, "r_pm_per_V": {"r62": 5.13, "r11": 4.23, "r33": 3.91, "r53": -3.62, "r23": 3.01, "r21": 2.7, "r42": 1.65, "r13": 1.15, "r31": -1.12, "r51": 0.78}, "electrons_parts_pm_per_V": {"r62": 1.35, "r11": 0.93, "r33": 0.01, "r53": -1.05, "r23": 0.19, "r21": 0.97}, "ions_parts_pm_per_V": {"r62": 3.78, "r11": 3.3, "r33": 3.9, "r53": -2.56, "r23": 2.82, "r21": 1.72}, "refractive_indices_for_light_polarised": {"at θ = 85° from z and φ = 180° from x": 2.576, "at θ = 5° from z and φ = 0° from x": 2.787, "along b": 3.038}}, "structure": {"cell": {"a": 9.694, "b": 3.821, "c": 9.836, "beta": 90.53}, "sites": [["Ti", "2a", 0, 0, 0], ["Ti", "2a", 0.0014, 0, 0.3748], ["Ti", "2a", 0.0543, 0, 0.6832], ["Ti", "2a", 0.6549, 0, 0.1916], ["Ti", "2a", 0.7138, 0, 0.4907], ["Ti", "2a", 0.7195, 0, 0.8739], ["O", "2a", 0.5389, 0, 0.0047], ["O", "2a", 0.6077, 0, 0.6855], ["O", "2a", 0.807, 0, 0.0492], ["O", "2a", 0.8089, 0, 0.3159], ["O", "2a", 0.8961, 0, 0.8117], ["O", "2a", 0.9017, 0, 0.5518], ["N", "2a", 0.0918, 0, 0.1791], ["N", "2a", 0.1591, 0, 0.8622], ["N", "2a", 0.1647, 0, 0.5137], ["N", "2a", 0.5487, 0, 0.3611]], "relaxed_in": "r²SCAN", "starting_structure": "a calculated one from the Alexandria database"}, "ground_state": {"method": "r²SCAN", "program": "dft", "energy_above_hull_meV_per_atom": 10, "magnetic_order": "none"}, "notes_on_the_results": {"notes": ["The electrons' response keeps r²SCAN's own gap, which is about 2.0 eV on its k-mesh, though a mesh can miss the band edges. The cell is clamped, as above its acoustic resonances, so the part that a piezoelectric strain adds is left out."]}, "run_times": {"this_property": ["r²SCAN DFPT Raman tensors and χ⁽²⁾ with their ground state (16 atoms, 108 k-points, further k-points of its own for the field's response): 3.9 min on 16 vCPUs (AMD EPYC).", "r²SCAN DFPT Γ-point phonons, permittivity and Born charges with their ground state (16 atoms, 80 k-points, further k-points of its own for the field's response): 59 s on 16 vCPUs (AMD EPYC).", "Together these used 78 vCPU-minutes."]}}